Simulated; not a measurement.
{"formula": "PbSnS2", "space_group": "Pmc2_1", "property": "spin–orbit splittings at the band edges", "method": {"name": "r²SCAN with spin–orbit coupling", "program": "dft", "known_error": "In our tests on 11 semiconductors with no atom heavier than tellurium, r²SCAN's split-off energies were typically 5% under the measured ones (in Carrier and Wei, arXiv:cond-mat/0403409), while its gaps are usually too narrow, and its spin splittings have had only one test against measurement (Sakano et al., arXiv:1205.3005)."}, "notes": ["The bands, and so the gap, were made self-consistent with spin–orbit coupling, with no atom moved.", "Coordinates of k are in the reciprocal axes of the conventional cell.", "The remaining notes are on the crystal's structure and ground state.", "Without spin–orbit coupling, the gap in r²SCAN+rVV10 of a compound of Pb, Bi or Po can be far wider than the real one, as it is in PbTe and Bi₂Te₃.", "With spin–orbit coupling a gap in r²SCAN+rVV10 is usually too narrow, so it needn't be nearer the real one than the gap without."], "caution": "The crystal's structure or ground state is in some doubt; see the notes after the results.", "values": {"r²SCAN_gap_without_the_coupling_eV": 1.01, "r²SCAN_gap_with_the_coupling_eV": 0.64, "valence_top_at": "zone-boundary point k = (0, 0.5, 0)", "conduction_bottom_at": "near k = (0.34, 0, 0)", "valence_spin_splitting_meV": 0, "valence_spin_splitting_coefficient_α_eV_Å": 0.06, "conduction_spin_splitting_meV": 480}, "measured": ["Measured on PbSnS2 (Pnma): optical gap 1.05 eV."], "structure": {"cell": {"a": 4.054, "b": 4.346, "c": 11.448}, "sites": [["Pb", "2a", 0, 0.1352, 0], ["Sn", "2b", 0.5, 0.3781, 0.2399], ["S", "2a", 0, 0.2323, 0.7568], ["S", "2b", 0.5, 0.2966, 0.461]], "relaxed_in": "r²SCAN+rVV10", "starting_structure": "a calculated one from the Materials Project"}, "ground_state": {"method": "r²SCAN+rVV10", "program": "dft", "energy_above_hull_meV_per_atom": 0, "magnetic_order": "none"}, "notes_on_the_results": {"notes": ["Without the coupling, neither edge is a threefold level that lies clear of the other bands, so no split-off energy is given.", "Spins at the valence edge: the band's two branches lie within 1 meV of each other. Near the zone-boundary point k = (0, 0.5, 0) they part by 2αk, with a linear coefficient α of 0.06 eV Å along [1 0 0], under 0.05 along [0 1 0], and next to nothing at right angles to both. The spins turn the opposite way to k as k goes round the point, in Dresselhaus's pattern. Their component along any one axis makes up at most 63% of their squared length, with each direction of k weighted by its splitting squared. Rashba's pattern makes up 2% of the spins' squared length, with the same weights.", "Spins at the conduction edge: the band's two branches lie 476 meV apart, with their spins along [0 1 0]. The edge is a valley away from the k-points at which time reversal makes them meet, so it has no linear coefficient. Of such points the band comes nearest to the edge at Γ, 390 meV higher, near which its branches part by 2αk, with α of 0.29 eV Å along [0 1 0], 0.15 along [1 0 0], and next to nothing at right angles to both.", "The remaining notes are on the crystal's structure and ground state.", "Learned potentials relaxed some other structures of this formula and put them higher, and DFT didn't calculate them, so one may still be lower."]}, "run_times": {"this_property": ["r²SCAN single point, 2 runs (8 atoms): 11 s (50 k-points) and 15 s (196 k-points) on 4 vCPUs (Intel Xeon).", "r²SCAN single point with band energies, 3 runs (8 atoms, 50 k-points): from 13 s (bands at 14 k-points) to 26 s (bands at 91 k-points) on 4 vCPUs (Intel Xeon), summing to 58 s.", "r²SCAN+SOC single point with band energies (8 atoms, 50 k-points, with a search for the band edges over many further k-points): 16 s on 16 vCPUs (AMD EPYC).", "Together these used 9.9 vCPU-minutes."]}}